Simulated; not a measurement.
{"formula": "RbAg2SbS4", "space_group": "P3_221", "property": "relaxed structure and ground state", "method": {"name": "revPBE", "program": "dft", "in_general": "The crystal is relaxed with density functional theory in a plane-wave PAW code, using revPBE, a GGA functional, with spin. DFT starts from a learned potential's guess (PET-MAD or PET-OMat) where that lies near the starting structure, and from the starting structure too where the guess goes far. A few collinear magnetic orders are tried wherever a moment survives, and the relaxation keeps the starting symmetry unless such an order lowers it. All this is at 0 K, for perfectly ordered crystals, without zero-point energy, spin–orbit coupling, a Hubbard U or long-range dispersion forces."}, "structure": {"cell": {"a": 6.802, "c": 19.403}, "sites": [["Rb", "3a", 0.4505, 0, "2/3"], ["Ag", "6c", 0.1358, 0.3574, 0.5425], ["Sb", "3b", 0.2709, 0, "1/6"], ["S", "6c", 0.0354, 0.493, 0.9329], ["S", "6c", 0.098, 0.7665, 0.5083]], "relaxed_in": "revPBE", "starting_structure": "a measured one from the Crystallography Open Database", "before_relaxation": {"space_group": "P3_221", "cell": {"a": 6.63, "c": 16.7}, "sites": [["Rb", "3a", 0.443, 0, "2/3"], ["Ag", "6c", 0.0979, 0.3807, 0.5705], ["Sb", "3b", 0.2782, 0, "1/6"], ["S", "6c", 0.0198, 0.4934, 0.9467], ["S", "6c", 0.0924, 0.7598, 0.5079]]}}, "values": {"volume_Å3_per_atom": 32.4, "density_g_per_cm3": 3.53, "formation_energy_eV_per_atom": -0.384, "band_gap_eV": 0.97, "least_direct_gap_eV": 1.49, "magnetic_order": "none"}, "measured": ["The calculation began from the structure of COD 1509707 (Schimek et al., Journal of Solid State Chemistry, 1996, doi:10.1006/jssc.1996.0179)."], "notes_on_the_results": {"notes": ["Relaxed RbAg₂SbS₄: space group P3_221, 24 atoms in the primitive cell, 32.40 Å³ per atom, 3.53 g/cm³", "Neighbours: Rb has 8 S at 3.57 to 3.89 Å. Ag has 3 S (1 at 2.44, 1 at 2.45 and 1 at 2.99 Å, the nearest two 168° apart) and 1 Ag at 3.09 Å [AgS₃, flat, with angles of 93, 100 and 168°]. Sb has 4 S (2 at 2.39 and 2 at 2.40 Å) [SbS₄ tetrahedron]. S1 has 1 Sb at 2.39 Å, 1 Ag at 2.45 Å (Sb–S–Ag 97°) and 2 Rb at 3.57 and 3.75 Å. S2 has 1 Sb at 2.40 Å, 2 Ag at 2.44 and 2.99 Å and 2 Rb at 3.73 and 3.89 Å. The shortest Ag–Sb distance is 3.63 Å.", "DFT ends in this structure both from the starting structure and from a learned potential's guess.", "Formation energy: −0.384 eV per atom, from bcc Rb (space group Im-3m), fcc Ag (space group Fm-3m), rhombohedral Sb (space group R-3m) and orthorhombic S₈ (space group Fddd).", "Magnetism: no moments survive from a start with parallel spins.", "Band gap (revPBE): 0.97 eV, indirect, from M to Γ. The least direct gap is 1.49 eV, at L."]}, "run_times": {"this_calculation": ["revPBE single point, 3 runs (24 atoms): from 37 s (36 k-points, spin-polarised) to 44 s (72 k-points) on 4 vCPUs (AMD EPYC), summing to 2.0 min.", "revPBE relaxation, 2 runs (24 atoms, 36 k-points): 20 s (11 steps) and 29 s (2 steps) on 16 vCPUs.", "revPBE relaxation, 2 runs (24 atoms, 9 k-points): 16 s (2 steps) and 43 s (10 steps) on 4 vCPUs (AMD EPYC).", "revPBE single point with band energies, 2 runs (24 atoms, 36 k-points): 30 s (bands at 34 k-points) and 32 s (bands at 48 k-points) on 16 vCPUs.", "Together these used 41 vCPU-minutes."]}}